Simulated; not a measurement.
{"formula": "BiOBr", "space_group": "P4/nmm", "property": "relaxed structure and ground state", "method": {"name": "r²SCAN", "program": "dft", "spin_orbit_shift_from": {"band gap": "r²SCAN+SOC", "formation energy": "r²SCAN+SOC"}, "in_general": "The crystal is relaxed with density functional theory in a plane-wave PAW code, using r²SCAN, a meta-GGA functional, with spin. DFT starts from a learned potential's guess (PET-MAD or PET-OMat) where that lies near the starting structure, and from the starting structure too where the guess goes far. A few collinear magnetic orders are tried wherever a moment survives, and the relaxation keeps the starting symmetry unless such an order lowers it. All this is at 0 K, for perfectly ordered crystals, without zero-point energy, spin–orbit coupling, a Hubbard U or long-range dispersion forces."}, "values": {"volume_Å3_per_atom": 21.93, "density_g_per_cm3": 7.69, "formation_energy_eV_per_atom": -1.242, "cohesive_energy_eV_per_atom": 3.39, "band_gap_eV": 2.64, "least_direct_gap_eV": 2.87, "formation_energy_with_spin_orbit_eV_per_atom": -1.083, "band_gap_with_spin_orbit_eV": 2.27, "magnetic_order": "none"}, "structure": {"origin_choice": 2, "cell": {"a": 3.925, "c": 8.542}, "sites": [["Bi", "2c", 0.25, 0.25, 0.146], ["O", "2a", 0.75, 0.25, 0], ["Br", "2c", 0.25, 0.25, 0.6687]], "relaxed_in": "r²SCAN", "starting_structure": "a measured one from the Crystallography Open Database", "before_relaxation": {"space_group": "P4/nmm", "origin_choice": 2, "cell": {"a": 3.916, "c": 8.077}, "sites": [["Bi", "2c", 0.25, 0.25, 0.154], ["O", "2a", 0.75, 0.25, 0], ["Br", "2c", 0.25, 0.25, 0.653]]}}, "measured": ["Measured at an unlisted temperature: a = 3.916 Å and c = 8.077 Å (Wyckoff, Crystal Structures, volume 1, 1963; COD 9009161). The relaxed volume is 6.2% larger. In the measured cell, the relaxed fractional coordinates put every atom within 0.13 Å of its measured place."], "notes_on_the_results": {"notes": ["Relaxed BiOBr: space group P4/nmm, 6 atoms in the primitive cell, 21.93 Å³ per atom, 7.69 g/cm³", "Neighbours: Bi has 4 O at 2.33 Å and 4 Br at 3.20 Å [BiO₄Br₄ square antiprism]. O has 4 Bi at 2.33 Å. Br has 4 Bi at 3.20 Å. The shortest Bi–Bi distance is 3.73 Å.", "The strongest bonds, judged by their lengths, form layers, and the shortest contact between those is Br–Br at 4.00 Å.", "Formation energy: −1.242 eV per atom, from rhombohedral Bi (space group R-3m), O₂ molecules and solid Br₂ (space group Cmce).", "Magnetism: no moments survive from a start with parallel spins.", "Band gap (r²SCAN): 2.64 eV, indirect, from a point near k = (0.4, 0, 0.45) to Z. The least direct gap is 2.87 eV, at Z. Here k is in the reciprocal axes of the conventional cell.", "Band gap in r²SCAN, with spin–orbit coupling: 2.27 eV, against 2.64 eV without it. With it the least direct gap is 2.46 eV.", "In r²SCAN the coupling raises the formation energy by 0.159 eV per atom, to −1.083."]}, "run_times": {"this_calculation": ["r²SCAN single point, 2 runs (6 atoms): 3 s (75 k-points) and 5 s (64 k-points, spin-polarised) on 4 vCPUs (AMD EPYC).", "r²SCAN relaxation, 2 runs (6 atoms): 6 s (64 k-points, 7 steps) and 7 s (294 k-points, 3 steps) on 4 vCPUs (AMD EPYC).", "r²SCAN single point with band energies, 3 runs (6 atoms, 64 k-points): from 4 s (bands at 25 k-points) to 8 s (bands at 65 k-points) on 4 vCPUs, summing to 16 s.", "r²SCAN+SOC single point with band energies (6 atoms, 75 k-points, bands at 13 k-points): 6 s on 4 vCPUs (AMD EPYC).", "r²SCAN+SOC single point with band energies (6 atoms, 75 k-points, with a search for the band edges over many further k-points): 6 s on 16 vCPUs (AMD EPYC).", "Together these used 4.5 vCPU-minutes."]}}